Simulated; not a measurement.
{"material": "amorphous SiO₂/largely crystalline HfO₂ with an oxide layer of 75% B and 25% Zr", "family": "dipole layers between amorphous silica and largely crystalline hafnia", "design": {"dopant": "B", "codopant": "Zr", "share": 25}, "added_cations_1e14_per_cm2": {"B": 5.44, "Zr": 1.81}, "method": "Learned potentials made this structure. NEP89 quenched the two films, and PET-MAD relaxed them, and then, with every mass set to 25 u, melted the middle of the stack at 5000 K, held it at 3200 K for 4.5 ps, cooled it to 1400 K in 9 ps and then to 100 K, and relaxed it. r²SCAN at 500 eV (PAW, Γ point, dipole correction) then relaxed it for up to 12 steps, towards 0.12 eV/Å. Atoms tagged 0 stayed where the potentials put them, and those tagged 2 moved as one body. The undoped stacks' and crystalline oxides' values were calculated beforehand in the DFT code, with the same PAW files. A threshold shift is the vacuum step of a blank, which is the same stack with a layer of HfO₂, less this stack's.", "check_against_measurements": "This method missed its check: for six elements, differences between mean shifts were 0.32 V off, where 0.25 was allowed and predicting no change gives 0.44. That supports a large change's direction, and not its size. The other quantities are unchecked. No measured shift was compared for B. No measured shift was compared for Zr.", "limits": "There is no silicon channel, gate metal or fixed charge, and the layer was put at the interface by hand. The potentials have no explicit long-range electrostatics. PET-MAD's energies favour large dipoles more than r²SCAN's do, so it probably exaggerates differences between layers. The slab's free faces can set its gap. The melt's height is fixed by an assumed volume for each oxide, which the added thickness mostly repeats.", "note": "This is one small glass. Its step scatters from glass to glass by 0.6 to 1.2 V, depending on the layer, so only the mean of many is a prediction. A state's shares are as the DFT code divides it among the atoms, and another division would give other shares.", "zero_of_the_shifts": "The blank only adds HfO₂ to HfO₂, which should shift nothing, yet its vacuum step lies 0.26 ± 0.05 V from that of the stack with no layer, for an unknown cause. So the zero of these shifts is unsure by about that much, and those from the blank were mostly more negative than the measured ones. This layer's mean shift is negative from the blank and positive from the stack with no layer, so the calculation doesn't show which way it moves a threshold.", "threshold_shift_of_all_cells_V": {"mean": -0.006, "standard_error": 0.083, "cells": 126, "mean_from_the_stack_with_no_layer": 0.252}, "r2SCAN": {"vacuum_step_hafnia_less_silica_eV": 0.719, "slab_gap_eV": 2.571, "highest_filled_state_shares": {"O": 0.94, "Si": 0.0, "Hf": 0.06, "Zr": 0.0, "B": 0.0}, "lowest_empty_state_shares": {"O": 0.57, "Si": 0.43, "Hf": 0.0, "Zr": 0.0, "B": 0.0}, "threshold_shift_V": -1.516, "largest_force_left_eV_per_angstrom": 0.07, "dopants": {"B": {"effective_coordination_number": 2.8, "oxygen_bond_angstrom": 1.347, "share_of_its_oxygens_on_Si": 0.33, "share_of_its_oxygens_on_Hf": 0.4}, "Zr": {"effective_coordination_number": 4.98, "oxygen_bond_angstrom": 2.061, "share_of_its_oxygens_on_Si": 0.11, "share_of_its_oxygens_on_Hf": 0.56}}, "Si_O_Si_bridges": 43, "oxygens_on_one_Si": 9, "O_O_bonds": 0}, "structure_from_the_learned_potentials": {"cell_angstrom": [10.5, 10.5, 29.0], "elements": "O Si O O Si O O O Si O O O Si Si O O Si O O Si Si Si O O O O O O O Si Si O O Si O Si Si O Si O O O O O O O Si O O Si O Si O Si O Si O O O Si O O O Si O O Si Si O O O O O O Hf O O Hf O Hf O Hf O O Hf O O O O O O Hf O O Hf Hf O O Hf O Hf O O O O O O Hf Hf Hf O Hf O Hf Hf O Hf O O O O Hf O O O Hf Hf O O Hf O O O Hf O O Hf O O O Hf O O O O Zr O B B B B O O O O O B Zr O O O B O O O", "tags": "111010011110011110000000011011011100110100001000111110100110100100001011222122221211212122112121111122112111112221121122112212211222121112221221111111111111111111111", "positions_angstrom": [[0.179, 8.257, 12.503], [8.694, 10.427, 15.142], [6.013, 6.2, 9.282], [5.727, 4.44, 7.463], [4.63, 8.892, 11.41], [9.86, 3.636, 6.064], [4.069, 10.345, 7.802], [8.217, 8.886, 15.409], [1.974, 2.519, 10.55], [6.874, 3.794, 9.787], [4.76, 7.868, 12.592], [3.89, 1.062, 5.46], [5.192, 7.603, 6.248], [6.056, 0.889, 11.082], [1.648, 4.058, 10.012], [3.276, 5.739, 9.254], [1.668, 5.661, 9.406], [2.062, 2.992, 5.812], [9.553, 6.292, 6.222], [6.739, 4.906, 8.621], [4.602, 10.347, 6.257], [10.162, 10.208, 6.689], [0.714, 2.523, 8.0], [4.682, 3.587, 5.375], [3.867, 2.398, 7.718], [9.177, 10.332, 13.516], [2.604, 2.314, 12.097], [0.279, 1.008, 5.892], [8.826, 2.123, 9.082], [8.751, 8.895, 9.376], [3.622, 2.554, 6.099], [1.02, 6.625, 10.522], [5.06, 1.53, 12.186], [9.224, 8.968, 12.608], [6.201, 0.14, 6.424], [4.479, 6.776, 9.091], [0.668, 6.713, 12.151], [0.595, 1.627, 10.423], [4.22, 1.172, 8.744], [3.027, 1.547, 9.781], [7.399, 4.626, 5.487], [4.439, 8.884, 5.55], [8.222, 4.952, 7.934], [5.248, 6.187, 5.453], [5.601, 1.191, 9.534], [1.017, 6.368, 7.929], [5.783, 4.693, 5.871], [9.318, 7.638, 8.557], [9.799, 5.868, 12.353], [9.611, 4.261, 12.536], [3.468, 10.066, 11.583], [3.574, 0.942, 12.482], [10.084, 0.354, 16.016], [8.778, 4.847, 6.388], [6.034, 9.772, 11.231], [7.301, 9.563, 6.927], [8.658, 9.953, 6.148], [0.508, 3.632, 12.98], [1.896, 6.155, 12.992], [10.303, 7.266, 7.313], [7.479, 1.621, 11.238], [10.142, 0.188, 8.244], [4.367, 7.405, 7.618], [8.065, 2.841, 10.335], [7.586, 9.566, 8.53], [0.325, 8.695, 6.659], [10.347, 1.604, 9.011], [0.586, 2.57, 6.384], [9.189, 3.688, 11.069], [6.732, 8.081, 6.525], [8.914, 9.19, 10.898], [4.314, 8.057, 10.056], [8.726, 9.428, 21.61], [5.226, 6.705, 21.809], [1.727, 8.18, 23.195], [5.468, 2.75, 17.359], [3.468, 1.784, 23.619], [10.473, 0.343, 22.089], [5.219, 4.176, 21.613], [10.473, 5.592, 22.096], [8.878, 4.003, 15.599], [5.228, 8.179, 23.2], [3.501, 5.34, 19.945], [1.264, 4.768, 15.322], [6.974, 0.341, 22.096], [5.263, 7.724, 18.002], [6.972, 1.781, 23.624], [0.076, 2.86, 19.331], [10.476, 9.475, 23.562], [1.724, 6.705, 21.807], [7.569, 0.923, 15.701], [8.642, 3.87, 19.559], [1.723, 1.456, 21.803], [0.028, 8.231, 19.733], [8.72, 2.928, 23.2], [1.878, 9.305, 19.464], [10.368, 6.627, 16.243], [3.293, 0.491, 13.983], [6.799, 1.25, 17.643], [1.793, 7.858, 17.939], [1.72, 2.927, 23.196], [6.979, 9.475, 23.572], [3.885, 6.116, 16.204], [4.19, 5.161, 13.865], [3.476, 7.035, 23.619], [6.996, 2.682, 19.446], [8.807, 2.679, 17.573], [5.16, 3.685, 19.348], [10.211, 1.17, 18.24], [3.493, 6.614, 18.219], [10.472, 1.78, 23.62], [3.474, 5.592, 22.094], [8.725, 6.706, 21.808], [2.374, 4.201, 13.722], [1.818, 4.008, 19.54], [8.723, 1.458, 21.807], [0.095, 6.76, 18.367], [3.479, 8.062, 19.724], [3.478, 9.477, 23.57], [10.477, 7.033, 23.623], [8.666, 7.56, 18.143], [8.57, 9.118, 19.574], [5.231, 9.426, 21.614], [5.224, 1.454, 21.81], [7.082, 5.28, 19.962], [8.727, 8.179, 23.197], [6.973, 5.591, 22.097], [10.311, 5.38, 19.919], [1.691, 5.316, 18.061], [3.473, 0.342, 22.093], [6.964, 4.223, 23.574], [1.73, 9.426, 21.609], [3.451, 0.039, 19.964], [5.22, 2.929, 23.198], [8.585, 0.066, 18.145], [0.058, 0.208, 19.933], [5.192, 9.318, 19.465], [8.714, 4.178, 21.616], [6.978, 7.031, 23.625], [1.72, 4.176, 21.613], [6.881, 6.608, 18.414], [10.466, 4.223, 23.57], [3.469, 4.226, 23.571], [6.937, 0.002, 20.028], [6.889, 7.988, 19.873], [4.743, 4.183, 15.915], [6.568, 4.177, 15.094], [0.581, 5.718, 15.754], [7.837, 4.076, 14.675], [0.903, 10.402, 16.211], [8.685, 3.89, 16.921], [8.031, 8.038, 13.182], [6.512, 7.313, 14.891], [1.316, 0.095, 17.535], [3.591, 8.778, 14.912], [8.436, 4.95, 17.769], [2.888, 9.875, 14.706], [4.559, 7.081, 14.426], [3.305, 3.129, 15.121], [1.59, 9.962, 15.184], [8.235, 4.037, 13.377], [7.566, 8.056, 14.509], [5.457, 10.421, 17.832], [5.277, 5.168, 18.014], [3.352, 2.862, 19.207]]}, "structure_after_r2SCAN": {"cell_angstrom": [10.5, 10.5, 29.0], "elements": "O Si O O Si O O O Si O O O Si Si O O Si O O Si Si Si O O O O O O O Si Si O O Si O Si Si O Si O O O O O O O Si O O Si O Si O Si O Si O O O Si O O O Si O O Si Si O O O O O O Hf O O Hf O Hf O Hf O O Hf O O O O O O Hf O O Hf Hf O O Hf O Hf O O O O O O Hf Hf Hf O Hf O Hf Hf O Hf O O O O Hf O O O Hf Hf O O Hf O O O Hf O O Hf O O O Hf O O O O Zr O B B B B O O O O O B Zr O O O B O O O", "tags": "111010011110011110000000011011011100110100001000111110100110100100001011222122221211212122112121111122112111112221121122112212211222121112221221111111111111111111111", "positions_angstrom": [[0.133, 8.206, 12.479], [8.556, 10.303, 15.026], [6.021, 6.209, 9.267], [5.727, 4.44, 7.463], [4.687, 8.88, 11.361], [9.86, 3.636, 6.064], [4.069, 10.345, 7.802], [8.084, 8.759, 15.295], [1.966, 2.493, 10.572], [6.83, 3.761, 9.748], [4.848, 7.791, 12.471], [3.89, 1.062, 5.46], [5.192, 7.603, 6.248], [6.1, 0.884, 11.071], [1.692, 4.024, 9.971], [3.281, 5.741, 9.249], [1.675, 5.632, 9.408], [2.062, 2.992, 5.812], [9.553, 6.292, 6.222], [6.739, 4.906, 8.621], [4.602, 10.347, 6.257], [10.162, 10.208, 6.689], [0.714, 2.523, 8.0], [4.682, 3.587, 5.375], [3.867, 2.398, 7.718], [9.022, 10.232, 13.406], [2.673, 2.251, 12.079], [0.279, 1.008, 5.892], [8.808, 2.093, 9.007], [8.716, 8.861, 9.377], [3.622, 2.554, 6.099], [1.025, 6.569, 10.539], [5.121, 1.489, 12.206], [9.148, 8.851, 12.566], [6.201, 0.14, 6.424], [4.479, 6.776, 9.091], [0.671, 6.682, 12.169], [0.584, 1.604, 10.422], [4.22, 1.172, 8.744], [3.0, 1.52, 9.756], [7.399, 4.626, 5.487], [4.439, 8.884, 5.55], [8.222, 4.952, 7.934], [5.248, 6.187, 5.453], [5.596, 1.199, 9.534], [1.017, 6.368, 7.929], [5.783, 4.693, 5.871], [9.318, 7.638, 8.557], [9.824, 5.802, 12.382], [9.66, 4.187, 12.343], [3.528, 10.043, 11.568], [3.633, 0.899, 12.493], [10.004, 0.194, 15.806], [8.778, 4.847, 6.388], [6.086, 9.764, 11.183], [7.301, 9.563, 6.927], [8.658, 9.953, 6.148], [0.601, 3.544, 12.605], [1.912, 6.183, 13.028], [10.303, 7.266, 7.313], [7.522, 1.628, 11.183], [10.142, 0.188, 8.244], [4.367, 7.405, 7.618], [8.063, 2.843, 10.252], [7.586, 9.566, 8.53], [0.325, 8.695, 6.659], [10.347, 1.604, 9.011], [0.586, 2.57, 6.384], [9.215, 3.781, 10.825], [6.732, 8.081, 6.525], [8.876, 9.131, 10.887], [4.315, 8.091, 9.997], [8.584, 9.313, 21.315], [5.084, 6.59, 21.514], [1.585, 8.064, 22.9], [5.4, 2.599, 17.142], [3.326, 1.668, 23.324], [10.331, 0.228, 21.794], [5.077, 4.061, 21.318], [10.331, 5.477, 21.801], [8.826, 3.81, 15.365], [5.086, 8.063, 22.905], [3.385, 5.221, 19.641], [1.021, 4.539, 15.072], [6.832, 0.226, 21.801], [5.103, 7.57, 17.708], [6.83, 1.666, 23.329], [-0.029, 2.743, 19.047], [10.334, 9.359, 23.267], [1.582, 6.59, 21.512], [7.45, 0.806, 15.562], [8.519, 3.748, 19.294], [1.581, 1.34, 21.508], [-0.109, 8.097, 19.446], [8.578, 2.813, 22.905], [1.742, 9.181, 19.18], [10.241, 6.504, 15.945], [3.332, 0.421, 13.975], [6.671, 1.05, 17.56], [1.65, 7.733, 17.64], [1.578, 2.812, 22.901], [6.837, 9.36, 23.277], [3.736, 5.901, 15.92], [4.205, 4.996, 13.578], [3.334, 6.92, 23.324], [6.864, 2.573, 19.248], [8.661, 2.531, 17.36], [5.045, 3.595, 19.117], [10.114, 1.045, 17.974], [3.332, 6.481, 17.927], [10.33, 1.665, 23.325], [3.332, 5.477, 21.799], [8.583, 6.59, 21.513], [2.373, 4.129, 13.607], [1.701, 3.872, 19.255], [8.581, 1.343, 21.512], [-0.043, 6.632, 18.081], [3.325, 7.918, 19.434], [3.336, 9.362, 23.276], [10.335, 6.918, 23.328], [8.534, 7.422, 17.863], [8.448, 8.97, 19.288], [5.089, 9.311, 21.319], [5.082, 1.339, 21.515], [6.926, 5.166, 19.668], [8.585, 8.064, 22.902], [6.831, 5.475, 21.802], [10.159, 5.264, 19.625], [1.545, 5.184, 17.774], [3.331, 0.226, 21.798], [6.822, 4.108, 23.279], [1.588, 9.311, 21.314], [3.31, -0.096, 19.669], [5.078, 2.814, 22.904], [8.504, -0.087, 17.879], [-0.064, 0.085, 19.65], [5.027, 9.167, 19.165], [8.572, 4.063, 21.321], [6.836, 6.916, 23.33], [1.578, 4.061, 21.318], [6.744, 6.49, 18.118], [10.324, 4.108, 23.275], [3.327, 4.111, 23.276], [6.781, -0.08, 19.664], [6.744, 7.879, 19.568], [4.773, 3.994, 15.733], [6.538, 3.912, 14.776], [0.405, 5.542, 15.491], [7.823, 3.84, 14.413], [0.829, 10.256, 15.986], [8.555, 3.721, 16.678], [7.981, 7.864, 13.094], [6.442, 7.104, 14.79], [1.248, -0.026, 17.294], [3.571, 8.649, 14.752], [8.287, 4.808, 17.48], [2.87, 9.754, 14.59], [4.479, 6.912, 14.245], [3.219, 3.044, 14.999], [1.537, 9.818, 14.966], [8.292, 3.803, 13.129], [7.478, 7.885, 14.411], [5.283, 10.259, 17.529], [5.173, 5.019, 17.701], [3.25, 2.748, 18.947]]}, "run_times": ["melt and quench of 2 cells with the learned potential PET-MAD, 64 runs (165 atoms): 2,003 to 8,393 s each on 4 vCPUs (AMD EPYC, Intel Xeon).", "r²SCAN relaxation, 128 runs (165 atoms): 113 to 844 s each on 16 vCPUs (AMD EPYC, Intel Xeon).", "HSE06 single point, 4 runs (165 atoms): 447 to 680 s each on 16 vCPUs (AMD EPYC, Intel Xeon)."]}